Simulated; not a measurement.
{"material": "amorphous SiO₂/largely crystalline HfO₂ with an oxide layer of 75% Ta and 25% Sc", "family": "dipole layers between amorphous silica and largely crystalline hafnia", "design": {"dopant": "Sc", "codopant": "Ta", "share": 75}, "added_cations_1e14_per_cm2": {"Sc": 1.81, "Ta": 5.44}, "method": "Learned potentials made this structure. NEP89 quenched the two films, and PET-MAD relaxed them, and then, with every mass set to 25 u, melted the middle of the stack at 5000 K, held it at 3200 K for 4.5 ps, cooled it to 1400 K in 9 ps and then to 100 K, and relaxed it. r²SCAN at 500 eV (PAW, Γ point, dipole correction) then relaxed it for up to 12 steps, towards 0.12 eV/Å. Atoms tagged 0 stayed where the potentials put them, and those tagged 2 moved as one body. The undoped stacks' and crystalline oxides' values were calculated beforehand in the DFT code, with the same PAW files. A threshold shift is the vacuum step of a blank, which is the same stack with a layer of HfO₂, less this stack's.", "check_against_measurements": "This method missed its check: for six elements, differences between mean shifts were 0.32 V off, where 0.25 was allowed and predicting no change gives 0.44. That supports a large change's direction, and not its size. The other quantities are unchecked. Measured with Sc alone, in other stacks: −0.05 V for a whole film of its oxide, with fixed charge taken out (Adachi et al., ECS Transactions 11(4), 157, 2007).", "limits": "There is no silicon channel, gate metal or fixed charge, and the layer was put at the interface by hand. The potentials have no explicit long-range electrostatics. PET-MAD's energies favour large dipoles more than r²SCAN's do, so it probably exaggerates differences between layers. The slab's free faces can set its gap. The melt's height is fixed by an assumed volume for each oxide, which the added thickness mostly repeats.", "note": "This is one small glass. Its step scatters from glass to glass by 0.6 to 1.2 V, depending on the layer, so only the mean of many is a prediction. A state's shares are as the DFT code divides it among the atoms, and another division would give other shares.", "zero_of_the_shifts": "The blank only adds HfO₂ to HfO₂, which should shift nothing, yet its vacuum step lies 0.26 ± 0.05 V from that of the stack with no layer, for an unknown cause. So the zero of these shifts is unsure by about that much, and those from the blank were mostly more negative than the measured ones. This layer's mean shift is negative from the blank and positive from the stack with no layer, so the calculation doesn't show which way it moves a threshold.", "threshold_shift_of_all_cells_V": {"mean": -0.075, "standard_error": 0.071, "cells": 124, "mean_from_the_stack_with_no_layer": 0.193}, "r2SCAN": {"vacuum_step_hafnia_less_silica_eV": -0.924, "slab_gap_eV": 3.796, "highest_filled_state_shares": {"Si": 0.0, "O": 0.96, "Hf": 0.04, "Sc": 0.0, "Ta": 0.0}, "lowest_empty_state_shares": {"Si": 0.02, "O": 0.35, "Hf": 0.05, "Sc": 0.02, "Ta": 0.55}, "threshold_shift_V": -0.602, "largest_force_left_eV_per_angstrom": 0.108, "dopants": {"Sc": {"effective_coordination_number": 4.69, "oxygen_bond_angstrom": 2.079, "share_of_its_oxygens_on_Si": 0.36, "share_of_its_oxygens_on_Hf": 0.82}, "Ta": {"effective_coordination_number": 4.51, "oxygen_bond_angstrom": 1.906, "share_of_its_oxygens_on_Si": 0.38, "share_of_its_oxygens_on_Hf": 0.46}}, "Si_O_Si_bridges": 42, "oxygens_on_one_Si": 13, "O_O_bonds": 0}, "structure_from_the_learned_potentials": {"cell_angstrom": [10.5, 10.5, 30.0], "elements": "Si Si O O Si O Si O Si Si O O O O O O Si O O Si O O Si O O O O O Si O O O O Si O O Si Si O O Si O Si Si O O Si Si O O O O O O Si O O O O O O O Si O O Si O Si Si O O Si O O O Hf Hf O Hf Hf O Hf Hf O O O O O O Hf O O O O O O O O O Hf Hf O O O Hf Hf O O O Hf O O O O Hf O Hf O O Hf Hf O Hf Hf Hf Hf O O O O O Hf O Hf O O O O O Hf O O O Hf O O O Sc O O O Sc O Ta O Ta Ta Ta O O O O O Ta O O O O Ta O", "tags": "10101111000111100010000110110000000110011110001110101001110001100001000111221222111212212211122122212112111212222121112212112121112222112121112211111111111111111111111111", "positions_angstrom": [[0.968, 4.707, 15.484], [3.743, 7.962, 6.41], [0.2, 8.056, 14.238], [6.683, 7.696, 8.306], [9.67, 6.593, 14.246], [1.173, 7.743, 9.764], [6.659, 1.184, 10.621], [2.749, 5.653, 9.482], [7.82, 4.75, 7.464], [2.595, 2.684, 7.74], [5.491, 1.182, 6.577], [1.837, 8.888, 12.34], [4.264, 4.747, 14.348], [3.73, 8.864, 10.597], [5.952, 10.231, 10.697], [7.615, 5.301, 8.982], [2.109, 6.927, 8.72], [10.08, 1.79, 8.576], [6.878, 6.879, 10.733], [6.416, 6.373, 9.19], [4.412, 10.348, 8.539], [3.906, 3.559, 8.059], [4.159, 0.345, 7.003], [4.836, 10.143, 15.494], [6.915, 0.459, 14.066], [9.396, 4.462, 7.3], [3.572, 2.746, 12.858], [3.766, 1.133, 10.779], [6.806, 7.455, 6.694], [1.114, 6.364, 7.588], [6.284, 1.548, 9.073], [2.072, 2.208, 9.176], [2.573, 7.153, 5.558], [4.028, 4.717, 9.18], [5.128, 5.672, 8.527], [0.308, 1.888, 11.185], [10.354, 8.703, 9.678], [6.64, 1.864, 7.508], [7.368, 5.939, 6.438], [2.017, 3.62, 14.915], [3.404, 8.575, 12.165], [0.47, 5.531, 14.161], [0.852, 9.346, 13.521], [9.496, 8.738, 6.766], [3.752, 9.564, 6.11], [1.523, 3.654, 7.067], [4.42, 10.264, 10.137], [0.705, 1.364, 9.664], [4.284, 3.9, 10.564], [0.493, 5.216, 5.371], [8.987, 6.908, 12.746], [6.892, 3.44, 7.231], [8.374, 5.447, 14.529], [9.544, 8.254, 8.327], [1.056, 6.641, 5.996], [9.181, 8.477, 10.777], [8.186, 1.067, 11.163], [0.544, 10.223, 9.714], [3.296, 7.754, 7.975], [2.926, 1.389, 6.849], [8.011, 1.134, 7.11], [10.197, 10.286, 12.897], [3.535, 3.288, 14.402], [10.473, 7.84, 5.813], [5.292, 7.533, 6.078], [9.605, 1.288, 7.082], [10.063, 10.273, 6.701], [4.333, 2.529, 11.453], [0.107, 3.94, 6.362], [7.954, 8.522, 6.224], [10.096, 2.412, 5.974], [8.038, 7.67, 11.66], [5.011, 6.053, 16.481], [3.271, 9.003, 20.303], [1.812, 4.049, 22.812], [8.532, 0.548, 24.194], [7.43, 3.063, 18.524], [4.53, 7.554, 22.619], [3.285, 0.55, 24.204], [5.946, 2.299, 23.094], [7.808, 7.146, 17.673], [1.02, 8.059, 16.344], [1.481, 2.259, 18.947], [9.783, 4.052, 22.608], [8.462, 2.336, 20.173], [9.782, 0.551, 22.612], [4.581, 2.303, 24.57], [5.417, 10.282, 18.685], [4.531, 0.554, 22.616], [0.699, 5.8, 23.094], [8.422, 4.911, 19.336], [5.748, 9.273, 21.045], [1.355, 1.684, 16.879], [9.78, 7.551, 22.609], [1.811, 7.552, 22.814], [6.005, 2.124, 17.665], [9.829, 2.302, 24.568], [7.389, 9.301, 24.618], [7.389, 5.796, 24.623], [6.128, 1.188, 15.933], [5.946, 9.3, 23.096], [2.847, 3.723, 19.346], [5.32, 2.308, 20.77], [2.139, 2.3, 24.629], [1.641, 9.446, 19.273], [9.522, 0.494, 20.489], [0.999, 7.529, 18.462], [2.14, 9.301, 24.628], [0.463, 9.538, 20.917], [3.284, 7.55, 24.206], [7.061, 0.55, 22.802], [4.531, 4.057, 22.618], [1.811, 0.55, 22.816], [2.262, 9.48, 17.296], [0.698, 2.3, 23.098], [3.371, 6.088, 19.967], [7.019, 9.177, 18.268], [5.668, 5.796, 21.065], [9.83, 9.296, 24.568], [8.535, 7.546, 24.195], [9.734, 4.043, 20.519], [7.388, 2.298, 24.617], [4.601, 0.352, 20.336], [4.683, 7.565, 20.558], [0.698, 9.299, 23.097], [1.672, 5.622, 19.069], [7.061, 4.05, 22.804], [2.771, 7.432, 15.393], [9.768, 6.888, 15.962], [5.646, 7.501, 18.779], [7.058, 7.548, 22.81], [3.284, 4.05, 24.205], [9.83, 5.797, 24.565], [8.534, 4.047, 24.193], [0.627, 5.565, 20.799], [6.932, 2.876, 15.05], [4.581, 5.801, 24.58], [0.509, 2.321, 20.838], [2.138, 5.801, 24.625], [4.526, 4.194, 20.452], [0.31, 4.031, 18.725], [8.223, 9.836, 19.646], [4.583, 9.302, 24.575], [5.944, 5.798, 23.101], [9.639, 1.642, 14.703], [10.166, 9.666, 16.534], [0.208, 0.557, 18.829], [2.991, 0.313, 15.947], [5.766, 4.47, 18.873], [5.79, 7.729, 14.713], [2.784, 0.846, 19.498], [9.28, 5.586, 17.448], [7.596, 4.578, 16.998], [8.55, 3.629, 14.771], [5.936, 2.242, 11.613], [4.254, 6.617, 14.692], [9.479, 1.473, 12.459], [6.296, 5.959, 17.761], [1.419, 5.578, 16.812], [10.074, 3.993, 16.034], [1.653, 10.107, 14.699], [7.136, 8.684, 12.562], [8.917, 3.225, 12.932], [5.928, 9.433, 13.822], [4.087, 2.12, 15.388], [3.849, 7.17, 12.832], [8.817, 2.006, 17.397], [7.344, 10.246, 16.689], [10.1, 1.004, 16.486], [4.304, 9.727, 12.912]]}, "structure_after_r2SCAN": {"cell_angstrom": [10.5, 10.5, 30.0], "elements": "Si Si O O Si O Si O Si Si O O O O O O Si O O Si O O Si O O O O O Si O O O O Si O O Si Si O O Si O Si Si O O Si Si O O O O O O Si O O O O O O O Si O O Si O Si Si O O Si O O O Hf Hf O Hf Hf O Hf Hf O O O O O O Hf O O O O O O O O O Hf Hf O O O Hf Hf O O O Hf O O O O Hf O Hf O O Hf Hf O Hf Hf Hf Hf O O O O O Hf O Hf O O O O O Hf O O O Hf O O O Sc O O O Sc O Ta O Ta Ta Ta O O O O O Ta O O O O Ta O", "tags": "10101111000111100010000110110000000110011110001110101001110001100001000111221222111212212211122122212112111212222121112212112121112222112121112211111111111111111111111111", "positions_angstrom": [[0.902, 4.659, 15.361], [3.743, 7.962, 6.41], [0.157, 8.013, 14.093], [6.683, 7.696, 8.306], [9.638, 6.536, 14.115], [1.166, 7.737, 9.756], [6.642, 1.158, 10.61], [2.75, 5.652, 9.481], [7.82, 4.75, 7.464], [2.595, 2.684, 7.74], [5.491, 1.182, 6.577], [1.803, 8.873, 12.227], [4.193, 4.678, 14.188], [3.716, 8.812, 10.504], [5.951, 10.196, 10.676], [7.615, 5.301, 8.982], [2.109, 6.927, 8.72], [10.08, 1.79, 8.576], [6.838, 6.88, 10.719], [6.416, 6.373, 9.19], [4.412, 10.348, 8.539], [3.906, 3.559, 8.059], [4.159, 0.345, 7.003], [4.737, 10.112, 15.345], [6.822, 0.454, 13.908], [9.396, 4.462, 7.3], [3.469, 2.662, 12.768], [3.748, 1.087, 10.747], [6.806, 7.455, 6.694], [1.114, 6.364, 7.588], [6.284, 1.548, 9.073], [2.072, 2.208, 9.176], [2.573, 7.153, 5.558], [4.028, 4.717, 9.18], [5.128, 5.672, 8.527], [0.328, 1.903, 11.164], [10.356, 8.706, 9.672], [6.64, 1.864, 7.508], [7.368, 5.939, 6.438], [1.937, 3.556, 14.804], [3.357, 8.505, 12.056], [0.442, 5.491, 14.035], [0.796, 9.32, 13.392], [9.496, 8.738, 6.766], [3.752, 9.564, 6.11], [1.523, 3.654, 7.067], [4.416, 10.225, 10.123], [0.711, 1.363, 9.654], [4.282, 3.879, 10.548], [0.493, 5.216, 5.371], [8.971, 6.821, 12.621], [6.892, 3.44, 7.231], [8.335, 5.403, 14.417], [9.544, 8.254, 8.327], [1.056, 6.641, 5.996], [9.168, 8.485, 10.75], [8.185, 1.047, 11.085], [0.547, 10.222, 9.693], [3.296, 7.754, 7.975], [2.926, 1.389, 6.849], [8.011, 1.134, 7.11], [10.141, 10.259, 12.783], [3.45, 3.239, 14.29], [10.473, 7.84, 5.813], [5.292, 7.533, 6.078], [9.605, 1.288, 7.082], [10.063, 10.273, 6.701], [4.306, 2.489, 11.405], [0.107, 3.94, 6.362], [7.954, 8.522, 6.224], [10.096, 2.412, 5.974], [8.026, 7.656, 11.607], [4.847, 5.948, 16.328], [3.052, 8.97, 20.106], [1.543, 4.016, 22.582], [8.263, 0.515, 23.964], [7.257, 3.018, 18.298], [4.261, 7.521, 22.389], [3.016, 0.518, 23.974], [5.677, 2.267, 22.864], [7.628, 7.106, 17.444], [0.961, 8.023, 16.168], [1.291, 2.248, 18.77], [9.514, 4.02, 22.378], [8.265, 2.311, 19.937], [9.513, 0.518, 22.382], [4.312, 2.271, 24.34], [5.168, 10.181, 18.438], [4.262, 0.521, 22.386], [0.43, 5.768, 22.864], [8.202, 4.917, 19.142], [5.532, 9.236, 20.812], [1.237, 1.65, 16.718], [9.511, 7.519, 22.379], [1.542, 7.52, 22.584], [5.84, 2.015, 17.528], [9.56, 2.27, 24.338], [7.12, 9.268, 24.388], [7.12, 5.763, 24.393], [6.019, 1.189, 15.752], [5.677, 9.268, 22.866], [2.642, 3.697, 19.151], [5.095, 2.263, 20.562], [1.87, 2.268, 24.399], [1.437, 9.418, 19.087], [9.292, 0.476, 20.259], [0.838, 7.508, 18.279], [1.871, 9.268, 24.398], [0.218, 9.525, 20.684], [3.015, 7.518, 23.976], [6.792, 0.517, 22.572], [4.262, 4.025, 22.388], [1.542, 0.518, 22.586], [2.149, 9.435, 17.146], [0.429, 2.267, 22.868], [3.178, 6.046, 19.761], [6.806, 9.11, 18.044], [5.452, 5.762, 20.839], [9.561, 9.264, 24.338], [8.266, 7.514, 23.965], [9.519, 4.036, 20.298], [7.119, 2.265, 24.387], [4.394, 0.308, 20.093], [4.472, 7.529, 20.337], [0.428, 9.267, 22.867], [1.484, 5.596, 18.877], [6.792, 4.018, 22.574], [2.712, 7.42, 15.219], [9.704, 6.858, 15.82], [5.457, 7.439, 18.571], [6.789, 7.516, 22.58], [3.015, 4.017, 23.975], [9.561, 5.765, 24.335], [8.265, 4.015, 23.963], [0.398, 5.548, 20.595], [6.8, 2.873, 14.865], [4.312, 5.768, 24.35], [0.286, 2.292, 20.62], [1.869, 5.768, 24.395], [4.327, 4.155, 20.236], [0.101, 4.023, 18.517], [8.005, 9.834, 19.392], [4.314, 9.27, 24.344], [5.675, 5.765, 22.871], [9.587, 1.638, 14.547], [10.063, 9.615, 16.334], [-0.033, 0.56, 18.577], [2.907, 0.283, 15.848], [5.594, 4.386, 18.672], [5.703, 7.635, 14.603], [2.566, 0.815, 19.295], [9.1, 5.576, 17.262], [7.45, 4.526, 16.799], [8.455, 3.58, 14.657], [5.904, 2.204, 11.603], [4.164, 6.552, 14.523], [9.457, 1.48, 12.388], [6.13, 5.896, 17.597], [1.399, 5.535, 16.66], [9.998, 3.978, 15.906], [1.595, 10.071, 14.577], [7.151, 8.649, 12.544], [8.836, 3.223, 12.812], [5.888, 9.382, 13.762], [4.019, 2.089, 15.282], [3.764, 7.065, 12.656], [8.608, 1.984, 17.103], [7.181, 10.141, 16.461], [9.992, 0.944, 16.346], [4.287, 9.622, 12.806]]}, "run_times": ["melt and quench of 2 cells with the learned potential PET-MAD, 64 runs (170 atoms): 2,195 to 5,505 s each on 4 vCPUs (AMD EPYC, Intel Xeon).", "r²SCAN relaxation, 126 runs (170 atoms): 146 to 971 s each on 16 vCPUs (AMD EPYC, Intel Xeon).", "HSE06 single point, 4 runs (170 atoms): 446 to 531 s each on 16 vCPUs (AMD EPYC)."]}